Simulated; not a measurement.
{"formula": "HgCdO2", "space_group": "C2/m", "property": "point defect", "of": {"defect": "La on Hg's site"}, "method": {"name": "HSE06 supercell at one k-point, with the atoms relaxed from where r²SCAN left them after a search in PBEsol, and corrected for its size", "program": "VASP 6.6.1, with our DFT code for the band gap and the permittivities, and pydefect 0.10.1 for the correction", "known_error": "Twenty donors' levels were 0.13 eV from measured ones on average, but the eight deeper than 0.1 eV were 0.3 off and the worst 1.2; those tests had no relaxation in the hybrid."}, "notes": ["Charges from +1 to −1 were calculated, in a supercell of 64 atoms whose images lie 10.5 Å apart. There, at one mean-value k-point, away from Γ, VASP relaxed eleven defect structures with PBEsol, and then, with r²SCAN, the best at each charge that the defect held. A relaxation stops, often at its first step in the second functional, once it is predicted to gain under 4 meV more in the first or 8 meV in the second, and that gain is counted. One that runs out of steps may have up to 50 meV left. The size correction (after Kumagai and Oba) uses a static permittivity of 7.7 to 10.9 by axis.", "Only the nearest neighbours are listed, so longer bonds may be left out.", "A shallow level's depth isn't the hybrid's own, since the model takes its mass and permittivity from the study in r²SCAN.", "The remaining notes are on the crystal's structure and ground state.", "The gap of an oxide of Zn, Cd, In or tetravalent Sn in r²SCAN is often half the real one."], "caution": "Some of these results are doubtful; see the notes after them.", "structure": {"cell": {"a": 6.036, "b": 3.473, "c": 6.241, "beta": 99.71}, "sites": [["Hg", "2a", 0, 0, 0], ["Cd", "2d", 0, 0.5, 0.5], ["O", "4i", 0.1336, 0, 0.3123]], "relaxed_in": "r²SCAN", "starting_structure": "a calculated one from the Materials Project"}, "values": {"host_band_gap_eV": 1.98, "stable_charges": [1, 0], "transition_levels": [{"charges": "+1/0", "above_valence_band_eV": 1.91, "below_conduction_band_eV": 0.07, "kind": "shallow donor"}]}, "ground_state": {"method": "r²SCAN", "program": "our DFT code", "energy_above_hull_meV_per_atom": 0, "magnetic_order": "none"}, "notes_on_the_results": {"notes": ["The perfect crystal gains by a distortion that a defect or a carrier set off in the larger supercell, so it is probably unstable at 0 K, and these numbers are for the undistorted form.", "VASP then relaxed the perfect cell and four of the defect's structures in HSE06, on the same lattice. The perfect cell's atoms moved by up to 0.01 Å, which gained 0.06 eV, and the defect's structures were given the same moves beforehand. The valence-band top is the perfect cell's highest level, moved by r²SCAN's step from its k-point to the true top. The gap of 1.98 eV is HSE06's by our DFT code on r²SCAN's structure, plus the 0.05 eV by which relaxing widened it at the cell's k-point. These values leave out spin–orbit coupling, which widens the ground state's gap by 0.04 eV.", "With r²SCAN, VASP also ran the states that are stable or nearly so in a larger supercell, of 128 atoms whose images lie 13.9 Å apart, but at a charge of +1, a distortion arises there by which the perfect crystal itself gains 0.08 eV. In that cell the formation energy differs from the first cell's by roughly −0.9 eV at a charge of +1. That includes the effect of the cell's size, and where a state distorts the crystal, it is counted from the perfect crystal with that distortion. All these states keep the first cell's energies, which are less sure than usual, and the undistorted crystal is probably unstable at 0 K.", "As the Fermi level rises through the gap, the defect's charge goes from +1 to 0. (+1/0) is shallow: no deeper state of its electron was found, and a hydrogen-like model with a calculated band mass of 0.38 free-electron masses binds it by roughly 0.069 eV. No negative state was found to be stable in the gap (though the crossing (+1/−1) lies only 0.13 eV inside the conduction band).", "Counting from the valence-band top, the study from r²SCAN's energies, in HSE06's gap of 1.93 eV on r²SCAN's structure, has (+1/0) shallow, about 0.069 eV from the conduction-band bottom by a hydrogen-like model.", "At a charge of +1, it has 4 O at 2.11 to 2.53 Å, where Hg had 2 O at 1.97 Å, and lies 0.9 Å off the site.", "At a charge of −1 it can rearrange, but the best such structure that was found misses being stable by 0.34 eV where it comes nearest: it has 4 O at 2.22 to 2.49 Å, where Hg had 2 O at 1.97 Å, and lies 1.1 Å off the site, and one O atom has moved 1.0 Å towards the defect's site.", "The defect's own relaxation in HSE06 gained 0.01 eV at +1, 0.02 eV at 0 and 0.04 eV at −1.", "Where La has a partly filled d or f shell, its levels are less sure, since its starting structures and spins come from semilocal functionals, and a hybrid too can misplace such a shell. At a charge of −1 the extra electrons spread widely from each of the search's usual starting structures that settled in PBEsol, whose conduction band lies too low. So three distorted starting structures were relaxed again at a k-point where that band lies 1.05 eV higher. None gave a settled structure with those electrons localised in the gap. A DX centre isn't ruled out.", "These further numbers aren't settled. Another state at a charge of 0 isn't counted, since some of the charge is in a band. If it is counted, then by HSE06's own states, at +1, 0 and −1, (+1/0) lies 0.22 eV inside the conduction band. The energy of so spread an electron depends on the cell. At its one k-point, the perfect crystal's lowest empty level lies 0.54 eV above the conduction-band bottom, and the electron gains up to 0.13 eV by exchange with itself."]}, "run_times": {"this_property": ["Our DFT code, r²SCAN single point (4 atoms, 147 k-points): 7 s on 4 vCPUs (AMD EPYC).", "Our DFT code, HSE06 single point (4 atoms, 256 k-points): 23 s on 16 vCPUs (AMD EPYC).", "Our DFT code, r²SCAN single point with band energies (4 atoms, 288 k-points, bands at 4 k-points): 6 s on 4 vCPUs (AMD EPYC).", "Our DFT code, r²SCAN DFPT Γ-point phonons, permittivity and Born charges with their ground state (4 atoms, 324 k-points, further k-points of its own for the field's response): 33 s on 16 vCPUs (Intel Xeon).", "pydefect, finite-size charge corrections, 13 runs: 2 to 3 s each on 4 vCPUs, summing to 35 s.", "Its runs, timed or not, include those on the perfect crystal, and the semilocal search for the defect's structures."]}}